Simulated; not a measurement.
{"material": "amorphous SiO₂/largely crystalline HfO₂ with an oxide layer of 50% Ag and 50% Sn", "family": "dipole layers between amorphous silica and largely crystalline hafnia", "design": {"dopant": "Ag", "codopant": "Sn", "share": 50}, "added_cations_1e14_per_cm2": {"Ag": 3.63, "Sn": 3.63}, "method": "Learned potentials made this structure. NEP89 quenched the two films, and PET-MAD relaxed them, and then, with every mass set to 25 u, melted the middle of the stack at 5000 K, held it at 3200 K for 4.5 ps, cooled it to 1400 K in 9 ps and then to 100 K, and relaxed it. r²SCAN at 500 eV (PAW, Γ point, dipole correction) then relaxed it for up to 12 steps, towards 0.12 eV/Å. Atoms tagged 0 stayed where the potentials put them, and those tagged 2 moved as one body. The undoped stacks' and crystalline oxides' values were calculated beforehand in the DFT code, with the same PAW files. A threshold shift is the vacuum step of a blank, which is the same stack with a layer of HfO₂, less this stack's.", "check_against_measurements": "This method missed its check: for six elements, differences between mean shifts were 0.32 V off, where 0.25 was allowed and predicting no change gives 0.44. That supports a large change's direction, and not its size. The other quantities are unchecked. No measured shift was compared for Ag. No measured shift was compared for Sn.", "limits": "There is no silicon channel, gate metal or fixed charge, and the layer was put at the interface by hand. The potentials have no explicit long-range electrostatics. PET-MAD's energies favour large dipoles more than r²SCAN's do, so it probably exaggerates differences between layers. The slab's free faces can set its gap. The melt's height is fixed by an assumed volume for each oxide, which the added thickness mostly repeats.", "note": "This is one small glass. Its step scatters from glass to glass by 0.6 to 1.2 V, depending on the layer, so only the mean of many is a prediction. A state's shares are as the DFT code divides it among the atoms, and another division would give other shares.", "zero_of_the_shifts": "The blank only adds HfO₂ to HfO₂, which should shift nothing, yet its vacuum step lies 0.26 ± 0.05 V from that of the stack with no layer, for an unknown cause. So the zero of these shifts is unsure by about that much, and those from the blank were mostly more negative than the measured ones.", "threshold_shift_of_all_cells_V": {"mean": -0.548, "standard_error": 0.089, "cells": 108, "mean_from_the_stack_with_no_layer": -0.274}, "r2SCAN": {"vacuum_step_hafnia_less_silica_eV": -0.617, "slab_gap_eV": 2.072, "highest_filled_state_shares": {"O": 0.38, "Si": 0.02, "Hf": 0.0, "Ag": 0.6, "Sn": 0.0}, "lowest_empty_state_shares": {"O": 0.51, "Si": 0.03, "Hf": 0.04, "Ag": 0.24, "Sn": 0.18}, "threshold_shift_V": -0.778, "largest_force_left_eV_per_angstrom": 0.109, "dopants": {"Ag": {"effective_coordination_number": 3.78, "oxygen_bond_angstrom": 2.393, "share_of_its_oxygens_on_Si": 0.69, "share_of_its_oxygens_on_Hf": 0.31}, "Sn": {"effective_coordination_number": 4.45, "oxygen_bond_angstrom": 1.991, "share_of_its_oxygens_on_Si": 0.47, "share_of_its_oxygens_on_Hf": 0.47}}, "Si_O_Si_bridges": 40, "oxygens_on_one_Si": 16, "O_O_bonds": 0}, "structure_from_the_learned_potentials": {"cell_angstrom": [10.5, 10.5, 29.0], "elements": "O O Si O Si O O O O O Si Si O O O O O O O Si O O Si O O O O O Si O O O O Si O Si O Si O O Si O O O Si O O O Si O Si Si Si Si Si O O O O O O O O O Si Si Si Si O Si O Si O O O Hf O O O O O O O Hf Hf O O O O O Hf Hf O O O O O O Hf Hf O O Hf O Hf O O Hf Hf O Hf Hf O O Hf O Hf O O Hf O O O O O O Hf O Hf O O Hf O O O Hf O Hf Hf O O Hf Hf O O O O O Ag Ag O O Sn O O O Sn O Ag Ag Sn Sn", "tags": "111011001000011111000100110010101011101010011011010000000011000001111111212212121112222111212211112111111221122112221222212122221122111211222112111111111111111111", "positions_angstrom": [[0.175, 7.875, 13.225], [10.374, 4.201, 9.728], [1.19, 0.66, 9.272], [2.556, 7.418, 8.757], [2.801, 0.323, 14.51], [6.688, 9.861, 14.227], [2.048, 0.667, 7.93], [3.734, 3.728, 5.997], [1.165, 9.652, 9.811], [0.396, 8.59, 7.713], [4.088, 7.032, 8.407], [5.14, 9.681, 6.878], [4.251, 5.845, 7.319], [3.721, 0.964, 15.645], [3.724, 9.626, 13.876], [9.321, 4.008, 15.235], [0.441, 7.244, 10.121], [0.492, 2.955, 12.136], [7.866, 5.01, 7.608], [4.957, 4.532, 6.681], [5.914, 10.472, 8.079], [8.081, 0.068, 9.551], [1.022, 4.642, 8.57], [4.654, 8.32, 7.617], [8.917, 2.239, 10.768], [6.632, 8.735, 10.257], [7.579, 8.41, 7.908], [7.849, 2.363, 8.347], [9.824, 3.788, 16.724], [9.134, 9.117, 5.836], [2.18, 5.667, 18.096], [1.551, 3.405, 7.658], [7.135, 4.222, 9.98], [1.189, 8.236, 9.061], [5.817, 5.508, 18.025], [9.817, 3.551, 11.18], [5.104, 8.084, 12.27], [7.139, 3.821, 8.427], [4.701, 4.685, 10.737], [9.204, 5.132, 5.465], [3.109, 4.69, 10.986], [6.347, 9.361, 5.802], [3.873, 10.435, 6.205], [2.34, 4.871, 9.551], [4.036, 9.358, 12.302], [7.524, 7.031, 5.721], [6.69, 6.278, 11.497], [1.801, 1.457, 10.512], [2.306, 0.413, 6.347], [3.014, 3.276, 11.779], [7.704, 5.474, 6.059], [7.001, 9.549, 8.903], [0.225, 5.644, 5.852], [2.143, 3.384, 6.117], [7.676, 8.526, 6.283], [5.615, 3.677, 7.898], [6.231, 4.824, 5.652], [2.024, 1.841, 5.613], [4.866, 6.95, 9.785], [10.256, 1.227, 8.776], [0.423, 7.21, 5.396], [0.58, 5.734, 7.446], [1.295, 9.807, 5.681], [1.266, 4.502, 5.288], [0.193, 8.676, 6.121], [5.823, 7.524, 10.944], [6.241, 4.73, 11.217], [8.784, 1.505, 9.34], [8.967, 4.462, 12.215], [7.745, 0.453, 14.838], [7.353, 1.047, 16.269], [1.878, 2.151, 11.968], [9.181, 6.966, 21.878], [1.524, 10.125, 15.169], [7.432, 9.719, 23.651], [5.684, 8.43, 23.272], [3.93, 0.318, 20.144], [2.186, 4.446, 21.688], [3.932, 8.337, 19.806], [3.935, 2.036, 23.71], [8.85, 2.965, 17.793], [3.705, 3.129, 19.143], [2.282, 0.732, 18.112], [9.188, 3.187, 23.276], [0.433, 0.602, 22.177], [5.689, 4.438, 21.691], [0.437, 2.036, 23.705], [0.256, 7.471, 16.229], [9.017, 7.844, 18.158], [7.396, 0.346, 19.936], [9.182, 8.431, 23.27], [9.203, 9.422, 19.596], [3.929, 9.72, 23.646], [7.433, 7.278, 23.698], [5.876, 2.908, 17.827], [5.468, 0.435, 18.037], [3.984, 5.573, 19.988], [4.265, 6.674, 16.224], [7.433, 5.847, 22.171], [7.356, 1.526, 18.201], [7.331, 8.374, 19.995], [6.784, 5.169, 14.918], [5.558, 9.612, 19.598], [0.49, 3.095, 19.562], [2.281, 9.62, 19.538], [3.93, 7.28, 23.697], [3.933, 4.475, 23.643], [2.162, 4.379, 19.605], [0.096, 8.854, 14.916], [0.429, 9.721, 23.642], [3.932, 5.849, 22.171], [3.843, 6.981, 18.235], [7.428, 3.068, 19.82], [7.437, 2.034, 23.712], [3.934, 0.602, 22.184], [0.435, 4.477, 23.639], [0.532, 6.994, 18.11], [5.687, 9.689, 21.693], [2.184, 6.968, 21.874], [5.688, 3.184, 23.278], [2.186, 1.716, 21.889], [7.571, 5.602, 19.95], [5.683, 6.962, 21.881], [0.461, 0.35, 20.059], [2.181, 9.692, 21.688], [9.186, 4.441, 21.688], [2.186, 3.188, 23.274], [5.686, 1.713, 21.896], [4.063, 1.86, 17.418], [9.14, 10.125, 14.914], [9.184, 1.717, 21.892], [7.435, 0.599, 22.184], [0.482, 8.402, 19.633], [9.304, 0.341, 18.11], [3.961, 3.493, 16.183], [2.182, 8.432, 23.267], [2.296, 8.242, 17.931], [5.636, 4.073, 19.504], [0.432, 5.851, 22.166], [7.438, 4.475, 23.646], [9.177, 9.692, 21.691], [9.187, 4.198, 19.58], [7.279, 7.054, 18.57], [0.434, 7.281, 23.693], [0.347, 5.615, 20.031], [2.279, 1.257, 13.246], [4.64, 0.093, 11.516], [2.547, 5.798, 12.014], [6.683, 7.53, 14.277], [5.189, 9.22, 15.923], [2.692, 8.766, 11.647], [6.339, 3.82, 12.548], [7.935, 3.78, 13.84], [7.831, 1.772, 13.812], [5.695, 8.172, 18.002], [0.67, 2.867, 16.809], [5.197, 4.951, 16.098], [9.805, 5.152, 17.696], [5.162, 1.992, 12.264], [7.095, 0.083, 12.004], [1.385, 7.352, 11.846], [0.445, 1.502, 18.297]]}, "structure_after_r2SCAN": {"cell_angstrom": [10.5, 10.5, 29.0], "elements": "O O Si O Si O O O O O Si Si O O O O O O O Si O O Si O O O O O Si O O O O Si O Si O Si O O Si O O O Si O O O Si O Si Si Si Si Si O O O O O O O O O Si Si Si Si O Si O Si O O O Hf O O O O O O O Hf Hf O O O O O Hf Hf O O O O O O Hf Hf O O Hf O Hf O O Hf Hf O Hf Hf O O Hf O Hf O O Hf O O O O O O Hf O Hf O O Hf O O O Hf O Hf Hf O O Hf Hf O O O O O Ag Ag O O Sn O O O Sn O Ag Ag Sn Sn", "tags": "111011001000011111000100110010101011101010011011010000000011000001111111212212121112222111212211112111111221122112221222212122221122111211222112111111111111111111", "positions_angstrom": [[0.174, 8.036, 13.134], [10.352, 4.216, 9.678], [1.176, 0.661, 9.26], [2.556, 7.418, 8.757], [2.873, 0.486, 14.456], [6.812, 10.118, 14.121], [2.048, 0.667, 7.93], [3.734, 3.728, 5.997], [1.171, 9.656, 9.812], [0.396, 8.59, 7.713], [4.088, 7.032, 8.407], [5.14, 9.681, 6.878], [4.251, 5.845, 7.319], [3.789, 1.244, 15.52], [3.846, 9.82, 13.834], [9.344, 4.41, 15.096], [0.452, 7.251, 10.128], [0.506, 3.073, 12.101], [7.866, 5.01, 7.608], [4.957, 4.532, 6.681], [5.914, 10.472, 8.079], [8.074, 0.077, 9.557], [1.022, 4.642, 8.57], [4.654, 8.32, 7.617], [8.951, 2.258, 10.75], [6.642, 8.741, 10.252], [7.579, 8.41, 7.908], [7.849, 2.363, 8.347], [9.849, 4.179, 16.584], [9.134, 9.117, 5.836], [2.218, 6.033, 17.942], [1.551, 3.405, 7.658], [7.135, 4.236, 9.971], [1.189, 8.236, 9.061], [5.871, 5.876, 17.87], [9.808, 3.607, 11.142], [5.122, 8.157, 12.27], [7.139, 3.821, 8.427], [4.703, 4.728, 10.678], [9.204, 5.132, 5.465], [3.119, 4.732, 10.965], [6.347, 9.361, 5.802], [3.873, 10.435, 6.205], [2.33, 4.893, 9.543], [4.071, 9.45, 12.264], [7.524, 7.031, 5.721], [6.683, 6.307, 11.484], [1.746, 1.506, 10.484], [2.306, 0.413, 6.347], [3.039, 3.308, 11.726], [7.704, 5.474, 6.059], [7.001, 9.549, 8.903], [0.225, 5.644, 5.852], [2.143, 3.384, 6.117], [7.676, 8.526, 6.283], [5.615, 3.677, 7.898], [6.231, 4.824, 5.652], [2.024, 1.841, 5.613], [4.846, 6.994, 9.797], [10.24, 1.198, 8.735], [0.423, 7.21, 5.396], [0.58, 5.734, 7.446], [1.295, 9.807, 5.681], [1.266, 4.502, 5.288], [0.193, 8.676, 6.121], [5.817, 7.554, 10.95], [6.228, 4.767, 11.186], [8.79, 1.51, 9.335], [8.955, 4.571, 12.11], [7.859, 0.719, 14.74], [7.393, 1.365, 16.126], [1.866, 2.232, 11.921], [9.218, 7.377, 21.716], [1.645, 10.247, 15.158], [7.469, 10.129, 23.49], [5.721, 8.84, 23.11], [3.962, 0.72, 19.973], [2.223, 4.857, 21.526], [3.964, 8.729, 19.642], [3.972, 2.447, 23.549], [8.85, 3.369, 17.634], [3.744, 3.516, 18.996], [2.307, 1.12, 17.953], [9.225, 3.598, 23.114], [0.47, 1.013, 22.016], [5.726, 4.848, 21.53], [0.474, 2.447, 23.543], [0.268, 7.697, 16.106], [9.058, 8.246, 18.016], [7.432, 0.742, 19.782], [9.219, 8.841, 23.108], [9.229, 9.819, 19.445], [3.966, 10.131, 23.484], [7.47, 7.689, 23.537], [5.907, 3.304, 17.641], [5.518, 0.823, 17.896], [4.025, 5.973, 19.821], [4.311, 6.994, 16.069], [7.47, 6.258, 22.01], [7.386, 1.906, 18.041], [7.36, 8.764, 19.837], [6.757, 5.391, 14.778], [5.586, 9.998, 19.452], [0.52, 3.494, 19.401], [2.308, 10.006, 19.384], [3.968, 7.691, 23.536], [3.97, 4.886, 23.482], [2.206, 4.76, 19.457], [0.16, 9.068, 14.804], [0.466, 10.132, 23.481], [3.969, 6.26, 22.01], [3.868, 7.359, 18.072], [7.448, 3.458, 19.671], [7.474, 2.445, 23.551], [3.971, 1.013, 22.022], [0.472, 4.888, 23.478], [0.568, 7.361, 18.014], [5.724, 10.099, 21.532], [2.221, 7.379, 21.712], [5.725, 3.595, 23.117], [2.223, 2.127, 21.728], [7.607, 6.002, 19.793], [5.72, 7.373, 21.72], [0.501, 0.76, 19.896], [2.218, 10.103, 21.526], [9.223, 4.852, 21.527], [2.223, 3.599, 23.112], [5.724, 2.124, 21.735], [4.087, 2.21, 17.285], [9.241, 10.38, 14.884], [9.221, 2.128, 21.73], [7.472, 1.01, 22.023], [0.511, 8.811, 19.505], [9.334, 0.75, 17.971], [3.918, 3.823, 16.057], [2.219, 8.843, 23.106], [2.31, 8.608, 17.793], [5.674, 4.463, 19.357], [0.47, 6.262, 22.004], [7.475, 4.885, 23.485], [9.214, 10.102, 21.53], [9.202, 4.587, 19.431], [7.32, 7.45, 18.414], [0.471, 7.692, 23.532], [0.386, 6.02, 19.868], [2.256, 1.328, 13.184], [4.659, 0.133, 11.391], [2.578, 5.848, 11.998], [6.681, 7.777, 14.271], [5.297, 9.589, 15.839], [2.7, 8.831, 11.697], [6.318, 3.87, 12.522], [7.949, 3.984, 13.766], [8.023, 1.997, 13.702], [5.725, 8.551, 17.851], [0.681, 3.236, 16.658], [5.201, 5.244, 15.994], [9.832, 5.529, 17.569], [5.279, 1.991, 12.14], [7.208, 0.079, 11.94], [1.413, 7.397, 11.839], [0.477, 1.896, 18.145]]}, "run_times": ["melt and quench of 2 cells with the learned potential PET-MAD, 64 runs (162 atoms): 2,588 to 4,811 s each on 4 vCPUs (AMD EPYC, Intel Xeon).", "r²SCAN relaxation, 127 runs (162 atoms): 123 to 1,212 s each on 16 vCPUs (AMD EPYC, Intel Xeon).", "HSE06 single point, 3 runs (162 atoms): 427 to 565 s each on 16 vCPUs (AMD EPYC)."]}